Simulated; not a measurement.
{"formula": "Mg3Al2Si3O12", "space_group": "Ia-3d", "property": "relaxed structure and ground state", "method": {"name": "PBE+D3", "program": "dft", "in_general": "The crystal is relaxed with density functional theory in a plane-wave PAW code, using PBE+D3, with spin. That is PBE, a GGA functional, with the D3(BJ) correction for dispersion forces. DFT starts from a learned potential's guess (PET-MAD or PET-OMat) where that lies near the starting structure, and from the starting structure too where the guess goes far. A few collinear magnetic orders are tried wherever a moment survives, and the relaxation keeps the starting symmetry unless such an order lowers it. All this is at 0 K, for perfectly ordered crystals, without zero-point energy, spin–orbit coupling or a Hubbard U."}, "values": {"volume_Å3_per_atom": 9.46, "density_g_per_cm3": 3.54, "formation_energy_eV_per_atom": -2.914, "band_gap_eV": 5.13, "least_direct_gap_eV": 5.19, "magnetic_order": "none"}, "structure": {"cell": {"a": 11.481}, "sites": [["Mg", "24c", 0.125, 0, 0.25], ["Al", "16a", 0, 0, 0], ["Si", "24d", 0.375, 0, 0.25], ["O", "96h", 0.0326, 0.5514, 0.3467]], "relaxed_in": "PBE+D3", "starting_structure": "a measured one from the Crystallography Open Database", "before_relaxation": {"space_group": "Ia-3d", "cell": {"a": 11.454}, "sites": [["Mg", "24c", 0.125, 0, 0.25], ["Al", "16a", 0, 0, 0], ["Si", "24d", 0.375, 0, 0.25], ["O", "96h", 0.0329, 0.5503, 0.3467]]}}, "measured": ["Measured at 300 K: a = 11.454 Å (Pavese et al., American Mineralogist 80, 457, 1995; COD 9001685). The relaxed volume is 0.7% larger. In the measured cell, the relaxed fractional coordinates put every atom within 0.02 Å of its measured place."], "notes_on_the_results": {"notes": ["Relaxed Mg₃Al₂Si₃O₁₂: space group Ia-3d, 80 atoms in the primitive cell, 9.46 Å³ per atom, 3.54 g/cm³", "Neighbours: Mg has 8 O (4 at 2.20 and 4 at 2.33 Å). Al has 6 O at 1.89 Å [AlO₆ octahedron]. Si has 4 O at 1.64 Å [SiO₄ tetrahedron, angles 100 to 115°]. O has 1 Si at 1.64 Å, 1 Al at 1.89 Å (Si–O–Al 130°) and 2 Mg at 2.20 and 2.33 Å. The shortest Mg–Si distance is 2.87 Å, Mg–Al 3.21 Å, Al–Si 3.21 Å, Mg–Mg 3.52 Å and Si–Si 3.52 Å.", "Formation energy: −2.914 eV per atom, from hcp Mg (space group P6_3/mmc), fcc Al (space group Fm-3m), Si (space group Fd-3m) and O₂ molecules.", "Magnetism: no moments survive from a start with parallel spins.", "Band gap (PBE+D3): 5.13 eV, indirect, from H to Γ. The least direct gap is 5.19 eV, at Γ."]}, "run_times": {"this_calculation": ["The learned potential PET-MAD, first guess at the structure, which DFT may not use (80 atoms): 13 s on 4 vCPUs (Intel Xeon).", "PBE+D3 single point, 2 runs (80 atoms): 8 s (3×3×3 k-mesh, spin-polarised) and 10 s (4×4×4 k-mesh) on 16 vCPUs (AMD EPYC).", "PBE+D3 relaxation (80 atoms, 3×3×3 k-mesh, 6 steps): 9 s on 16 vCPUs (AMD EPYC).", "PBE+D3 single point with band energies, 3 runs (80 atoms, 3×3×3 k-mesh): from 11 s (bands at 11 k-points) to 16 s (bands at 22 k-points) on 16 vCPUs (AMD EPYC), summing to 40 s.", "s-dftd3, D3 dispersion energies at several volumes (80 atoms): 1 s on 4 vCPUs (AMD EPYC).", "Together these used 19 vCPU-minutes."]}}